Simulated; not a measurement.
{"material": "amorphous Hf₀.₆Ta₀.₄O₁.₃₄N₀.₅₇ on Si", "family": "amorphous insulators on silicon, germanium and other cubic channels", "design": {"channel": "Si", "host": "Hf", "guest": "Ta", "share": 0.4, "nitrogen": 0.3}, "what": "one periodic stack of amorphous Hf₀.₆Ta₀.₄O₁.₃₄N₀.₅₇ and Si(001), with two interfaces", "formula": "Hf24Ta16N28O62Si88", "method": "A stack is periodic, with two abrupt interfaces on Si(001), and has no native oxide, interlayer, hydrogen or fixed charge. The insulator has just enough extra anions to take the electrons of the faces' cut bonds. The insulator was melted and quenched between the faces by the learned potential PET-MAD, with every mass set to 25 u, under restraints that keep the channel whole, its back bonds free of anions, the anions apart and the film unpolarised. Then r²SCAN relaxed it for up to about eight steps at one k-point, with the channel's inner planes held, and lined up the two sides by the potentials at their atoms. The insulator's edges are medians over 6 cells of the glass alone, which PET-MAD quenched and r²SCAN relaxed. They are from PBE0 with 1/ε∞ of exact exchange, in one snapshot of PET-MAD's zero-point and 300 K vibrations. The channel's edges are HSE06's at r²SCAN's lattice, with the valence edge raised as spin–orbit coupling raises r²SCAN's. The code is our DFT code, but for the channel's lattice and spin–orbit shift and the glass's ε∞, which are VASP's.", "check_against_measurements": {"summary": "This method failed its check, against internal photoemission from one group on 12 channels and photoemission from seven groups on silicon. Between channels, a change in the insulator's conduction edge over the channel's valence edge was 0.68 eV off (root mean square), where 0.5 was allowed and predicting no change gives 0.70. A change of insulator was 0.69 eV off for electrons, against 0.64, and 0.87 for holes, against 0.92. Without silica, both were about twice as far off as predicting no change. Against internal photoemission, the conduction edges of insulators other than silica lay 0.5 eV too low on silicon, on average, and 0.5 eV too high on germanium. Barriers for holes were 0.7 eV too high on average, and Al₂O₃'s and HfO₂'s on silicon 0.9 to 2.3 eV too high. Nine of the alloy channels weren't compared, SiGe among them. The channel's gap, which the barrier for electrons subtracts, is unchecked, as are the density, the permittivity and the bonds.", "properties": {}}, "caveats": ["The potential feels no long-range field, and it sets where the ions near the interface end up, and so the interface's dipole. Melting eight pairs again in r²SCAN moved their mean barriers by up to 0.7 eV, and the standard errors leave that out.", "A stack has a gap if r²SCAN gives it over 0.3 eV at its one k-point. The others are averaged in, and the mean is unsound if they are the majority.", "By our own rule, a cell is partly crystallised if its cations' strongest Bragg peak is over half a perfect crystal's. Glassy ones have 0.15 to 0.4 of it, and some lie between.", "The hybrid's gaps of these glasses can miss those of real films by about 2 eV either way. Silica's is 9.9 eV against a measured 8.9 (Afanas'ev and Stesmans, 2000)."], "against_photoemission": "This very pair wasn't compared. In the check's HfO₂ on Si, the insulator's conduction edge over the channel's valence edge is 0.65 eV below the median of 3 series of measurements (whose values span 0.1 eV), and the barrier for holes is 1.12 eV above the median of 6 series of measurements (whose values span 0.6 eV). In the check's Hf₀.₇Si₀.₃O₂ on Si, the insulator's conduction edge over the channel's valence edge is 0.37 eV below the median of 2 series of measurements (whose values span 0.5 eV), and the barrier for holes is 1.20 eV above the median of 2 series of measurements (whose values span 0.6 eV). In the check's Hf₀.₉Si₀.₁O₂ on Si, the insulator's conduction edge over the channel's valence edge is 0.25 eV below one group's measured value, and the barrier for holes is 0.63 eV above one group's measured value. Nitrogen moves the valence edge, and this design may miss by another amount.", "this_stack": {"electron_barrier_ev": 0.061, "hole_barrier_ev": 2.93, "r2scan_gap_at_one_k_point_ev": 0.628}, "mean_of_all_stacks": {"electron_barrier_ev": 0.429, "hole_barrier_ev": 2.562, "percent_with_a_gap": 100.0}, "partly_crystallised": false, "strongest_bragg_peak_of_the_cations": 0.31, "mean_atom_of_the_channel_faces": {"bonds_to_insulator_anions": 2.0, "bonds_to_insulator_cations": 0.0, "bonds_along_the_face": 0.0, "share_with_under_four_bonds": 0.0}, "largest_force_left_ev_angstrom": 0.077, "quench_ps": 14.1, "structure_from_learned_potential": {"lattice_angstrom": [[10.88, 0.0, 0.0], [0.0, 10.88, 0.0], [0.0, 0.0, 30.262]], "sites_fractional": [["Si", 0.9959, 0.0168, 0.4525], ["Si", 0.2987, 0.2959, 0.4666], ["Si", 0.0212, 0.5147, 0.45], ["Si", 0.2068, 0.727, 0.4507], ["Si", 0.5158, 0.0145, 0.4493], ["Si", 0.7249, 0.2198, 0.4557], ["Si", 0.4972, 0.5077, 0.444], ["Si", 0.7203, 0.6952, 0.4537], ["Si", 0.1434, 0.3765, 0.4099], ["Si", 0.3742, 0.1366, 0.4106], ["Si", 0.124, 0.8875, 0.407], ["Si", 0.3611, 0.6291, 0.4036], ["Si", 0.6252, 0.3697, 0.4065], ["Si", 0.8674, 0.1268, 0.4055], ["Si", 0.6291, 0.8647, 0.4095], ["Si", 0.8715, 0.6126, 0.4052], ["Si", 0.0036, 0.254, 0.3635], ["Si", 0.2538, 0.0068, 0.3621], ["Si", 0.997, 0.7523, 0.3623], ["Si", 0.2492, 0.4974, 0.3587], ["Si", 0.4986, 0.2488, 0.3608], ["Si", 0.7477, 0.9949, 0.3611], ["Si", 0.4974, 0.7519, 0.3612], ["Si", 0.7471, 0.4935, 0.3595], ["Si", 0.125, 0.125, 0.3146], ["Si", 0.375, 0.375, 0.3146], ["Si", 0.125, 0.625, 0.3146], ["Si", 0.375, 0.875, 0.3146], ["Si", 0.625, 0.125, 0.3146], ["Si", 0.875, 0.375, 0.3146], ["Si", 0.625, 0.625, 0.3146], ["Si", 0.875, 0.875, 0.3146], ["Si", 0.0, 0.0, 0.2696], ["Si", 0.25, 0.25, 0.2696], ["Si", 0.0, 0.5, 0.2696], ["Si", 0.25, 0.75, 0.2696], ["Si", 0.5, 0.0, 0.2696], ["Si", 0.75, 0.25, 0.2696], ["Si", 0.5, 0.5, 0.2696], ["Si", 0.75, 0.75, 0.2696], ["Si", 0.125, 0.375, 0.2247], ["Si", 0.375, 0.125, 0.2247], ["Si", 0.125, 0.875, 0.2247], ["Si", 0.375, 0.625, 0.2247], ["Si", 0.625, 0.375, 0.2247], ["Si", 0.875, 0.125, 0.2247], ["Si", 0.625, 0.875, 0.2247], ["Si", 0.875, 0.625, 0.2247], ["Si", 0.0, 0.25, 0.1798], ["Si", 0.25, 0.0, 0.1798], ["Si", 0.0, 0.75, 0.1798], ["Si", 0.25, 0.5, 0.1798], ["Si", 0.5, 0.25, 0.1798], ["Si", 0.75, 0.0, 0.1798], ["Si", 0.5, 0.75, 0.1798], ["Si", 0.75, 0.5, 0.1798], ["Si", 0.125, 0.125, 0.1348], ["Si", 0.375, 0.375, 0.1348], ["Si", 0.125, 0.625, 0.1348], ["Si", 0.375, 0.875, 0.1348], ["Si", 0.625, 0.125, 0.1348], ["Si", 0.875, 0.375, 0.1348], ["Si", 0.625, 0.625, 0.1348], ["Si", 0.875, 0.875, 0.1348], ["Si", 0.0026, 0.0007, 0.0893], ["Si", 0.2468, 0.2475, 0.0881], ["Si", 0.0022, 0.4982, 0.0884], ["Si", 0.2495, 0.7501, 0.0892], ["Si", 0.5004, 0.0003, 0.0884], ["Si", 0.7503, 0.2463, 0.0901], ["Si", 0.5046, 0.5011, 0.0901], ["Si", 0.7501, 0.7454, 0.0887], ["Si", 0.1214, 0.3704, 0.0413], ["Si", 0.3709, 0.1213, 0.0426], ["Si", 0.1267, 0.877, 0.0434], ["Si", 0.3827, 0.6291, 0.0455], ["Si", 0.6273, 0.372, 0.046], ["Si", 0.8752, 0.1228, 0.0444], ["Si", 0.6229, 0.8692, 0.0436], ["Si", 0.875, 0.6192, 0.0429], ["Si", 0.9696, 0.265, 0.9955], ["Si", 0.2653, 0.98, 0.9943], ["Si", 0.9881, 0.7629, 0.0001], ["Si", 0.2793, 0.4813, 0.0042], ["Si", 0.4808, 0.2691, 0.0017], ["Si", 0.7724, 0.9716, 0.0021], ["Si", 0.4776, 0.7726, 0.9949], ["Si", 0.7664, 0.4734, 0.9983], ["N", 0.0782, 0.6514, 0.4735], ["O", 0.0634, 0.4899, 0.8975], ["N", 0.4006, 0.4187, 0.4762], ["Hf", 0.6175, 0.9085, 0.7245], ["O", 0.8336, 0.4646, 0.8678], ["O", 0.584, 0.449, 0.5503], ["O", 0.0703, 0.5047, 0.7307], ["O", 0.9632, 0.3722, 0.5774], ["Ta", 0.6303, 0.1292, 0.9145], ["O", 0.9701, 0.6133, 0.6149], ["O", 0.3082, 0.0406, 0.7999], ["O", 0.441, 0.8089, 0.6137], ["Hf", 0.7011, 0.8071, 0.8205], ["O", 0.8788, 0.8629, 0.9812], ["Ta", 0.1192, 0.5228, 0.6127], ["O", 0.6821, 0.0373, 0.6178], ["N", 0.7245, 0.2829, 0.6148], ["O", 0.3699, 0.8743, 0.9832], ["N", 0.2175, 0.1228, 0.6267], ["O", 0.5846, 0.4755, 0.8644], ["O", 0.5217, 0.9381, 0.7909], ["N", 0.4296, 0.8878, 0.7058], ["O", 0.2764, 0.7768, 0.4959], ["O", 0.2237, 0.7296, 0.715], ["O", 0.1855, 0.2573, 0.798], ["Ta", 0.606, 0.5969, 0.7277], ["N", 0.8688, 0.3746, 0.9738], ["Hf", 0.3465, 0.1868, 0.5773], ["O", 0.5556, 0.6992, 0.847], ["O", 0.8727, 0.1332, 0.6728], ["O", 0.9498, 0.7036, 0.7051], ["Hf", 0.3679, 0.1902, 0.834], ["O", 0.3728, 0.6704, 0.7873], ["O", 0.5319, 0.7244, 0.9481], ["O", 0.5766, 0.8254, 0.5433], ["N", 0.8937, 0.7778, 0.8099], ["N", 0.4603, 0.1215, 0.6431], ["Ta", 0.8646, 0.0152, 0.6228], ["Hf", 0.3573, 0.4552, 0.5426], ["N", 0.982, 0.9007, 0.6499], ["Hf", 0.7125, 0.3957, 0.8189], ["O", 0.4275, 0.6441, 0.5457], ["O", 0.8174, 0.8589, 0.5913], ["Hf", 0.8548, 0.1096, 0.7408], ["O", 0.5171, 0.2091, 0.7894], ["O", 0.0284, 0.2157, 0.7381], ["O", 0.2411, 0.6276, 0.6369], ["Ta", 0.6563, 0.2902, 0.5562], ["O", 0.6955, 0.5336, 0.9571], ["Hf", 0.8217, 0.8964, 0.9089], ["O", 0.2463, 0.2248, 0.8837], ["N", 0.2953, 0.205, 0.7188], ["Ta", 0.4417, 0.5482, 0.8308], ["O", 0.9782, 0.4164, 0.4878], ["Hf", 0.2068, 0.604, 0.7643], ["O", 0.0707, 0.8305, 0.56], ["O", 0.225, 0.8881, 0.6525], ["Ta", 0.1419, 0.0975, 0.7693], ["Hf", 0.4405, 0.3336, 0.7464], ["O", 0.9837, 0.9548, 0.8881], ["O", 0.0583, 0.7104, 0.9567], ["Ta", 0.8889, 0.3227, 0.9079], ["N", 0.6403, 0.739, 0.7574], ["Hf", 0.926, 0.2914, 0.6337], ["O", 0.5273, 0.1815, 0.5541], ["Hf", 0.6267, 0.8594, 0.6063], ["O", 0.0145, 0.2727, 0.864], ["Hf", 0.9669, 0.7613, 0.5145], ["N", 0.707, 0.9729, 0.8607], ["O", 0.0376, 0.1233, 0.4875], ["Ta", 0.0349, 0.8685, 0.8267], ["Hf", 0.6341, 0.6266, 0.9061], ["N", 0.7453, 0.245, 0.8872], ["Hf", 0.1305, 0.9653, 0.5997], ["O", 0.3777, 0.3752, 0.9906], ["O", 0.0995, 0.5304, 0.8137], ["N", 0.7435, 0.9746, 0.7734], ["N", 0.1052, 0.3775, 0.649], ["O", 0.9303, 0.9054, 0.4809], ["Hf", 0.1555, 0.339, 0.7115], ["N", 0.0751, 0.7336, 0.8676], ["O", 0.75, 0.5903, 0.6889], ["Ta", 0.3933, 0.8372, 0.5351], ["O", 0.203, 0.0274, 0.9484], ["O", 0.4456, 0.9502, 0.4915], ["Hf", 0.0711, 0.8559, 0.7073], ["N", 0.267, 0.2666, 0.5217], ["N", 0.9972, 0.9826, 0.7538], ["N", 0.5621, 0.4777, 0.775], ["O", 0.6198, 0.114, 0.4659], ["O", 0.7609, 0.216, 0.7913], ["Ta", 0.316, 0.0695, 0.6744], ["Hf", 0.969, 0.2655, 0.523], ["Ta", 0.614, 0.1901, 0.6581], ["O", 0.245, 0.5549, 0.9596], ["O", 0.5558, 0.3207, 0.6959], ["N", 0.9694, 0.1117, 0.5884], ["O", 0.8784, 0.3824, 0.6923], ["Hf", 0.1655, 0.3793, 0.8482], ["O", 0.4703, 0.6362, 0.6905], ["Hf", 0.3498, 0.8741, 0.7691], ["O", 0.7042, 0.84, 0.6706], ["Ta", 0.3538, 0.7536, 0.6646], ["O", 0.6665, 0.0925, 0.7077], ["N", 0.5995, 0.6047, 0.4715], ["Ta", 0.1577, 0.6285, 0.9109], ["Ta", 0.6453, 0.0754, 0.8118], ["N", 0.3619, 0.3893, 0.8242], ["O", 0.5075, 0.1092, 0.8662], ["O", 0.1861, 0.511, 0.5566], ["N", 0.8279, 0.5127, 0.7817], ["Hf", 0.9332, 0.6135, 0.8435], ["O", 0.7853, 0.7013, 0.5067], ["N", 0.7206, 0.009, 0.9512], ["Ta", 0.895, 0.5286, 0.7242], ["O", 0.1688, 0.8035, 0.7896], ["O", 0.3782, 0.3555, 0.5964], ["Hf", 0.1008, 0.1093, 0.9011], ["O", 0.3062, 0.59, 0.8737], ["O", 0.0949, 0.0481, 0.8296], ["Hf", 0.6159, 0.6323, 0.5403], ["O", 0.2193, 0.9753, 0.7285], ["N", 0.5426, 0.2125, 0.9558], ["O", 0.2997, 0.9606, 0.5642], ["N", 0.7784, 0.2541, 0.5101], ["N", 0.9955, 0.2008, 0.9446], ["O", 0.2965, 0.4569, 0.7352], ["N", 0.784, 0.7214, 0.8853], ["Hf", 0.8476, 0.7266, 0.6433], ["O", 0.689, 0.6758, 0.6032]]}, "structure_after_r2scan": {"lattice_angstrom": [[10.88, 0.0, 0.0], [0.0, 10.88, 0.0], [0.0, 0.0, 30.262]], "sites_fractional": [["Si", 0.9976, 0.0193, 0.4502], ["Si", 0.2998, 0.2969, 0.4648], ["Si", 0.0211, 0.5148, 0.4479], ["Si", 0.2069, 0.7278, 0.4474], ["Si", 0.5192, 0.0153, 0.4464], ["Si", 0.7242, 0.2218, 0.454], ["Si", 0.4964, 0.5097, 0.4428], ["Si", 0.7205, 0.6963, 0.4515], ["Si", 0.146, 0.3771, 0.4096], ["Si", 0.3755, 0.1378, 0.41], ["Si", 0.1258, 0.8906, 0.4056], ["Si", 0.3618, 0.63, 0.402], ["Si", 0.6251, 0.3716, 0.406], ["Si", 0.8681, 0.1293, 0.4045], ["Si", 0.6313, 0.865, 0.4083], ["Si", 0.8718, 0.613, 0.404], ["Si", 0.0055, 0.2555, 0.3628], ["Si", 0.2558, 0.0082, 0.361], ["Si", 0.9981, 0.7534, 0.3616], ["Si", 0.25, 0.4975, 0.3578], ["Si", 0.5, 0.2498, 0.3601], ["Si", 0.7486, 0.9963, 0.3603], ["Si", 0.4984, 0.7527, 0.3603], ["Si", 0.7472, 0.4939, 0.3587], ["Si", 0.125, 0.125, 0.3146], ["Si", 0.375, 0.375, 0.3146], ["Si", 0.125, 0.625, 0.3146], ["Si", 0.375, 0.875, 0.3146], ["Si", 0.625, 0.125, 0.3146], ["Si", 0.875, 0.375, 0.3146], ["Si", 0.625, 0.625, 0.3146], ["Si", 0.875, 0.875, 0.3146], ["Si", 0.0, 0.0, 0.2696], ["Si", 0.25, 0.25, 0.2696], ["Si", 0.0, 0.5, 0.2696], ["Si", 0.25, 0.75, 0.2696], ["Si", 0.5, 0.0, 0.2696], ["Si", 0.75, 0.25, 0.2696], ["Si", 0.5, 0.5, 0.2696], ["Si", 0.75, 0.75, 0.2696], ["Si", 0.125, 0.375, 0.2247], ["Si", 0.375, 0.125, 0.2247], ["Si", 0.125, 0.875, 0.2247], ["Si", 0.375, 0.625, 0.2247], ["Si", 0.625, 0.375, 0.2247], ["Si", 0.875, 0.125, 0.2247], ["Si", 0.625, 0.875, 0.2247], ["Si", 0.875, 0.625, 0.2247], ["Si", 0.0, 0.25, 0.1798], ["Si", 0.25, 0.0, 0.1798], ["Si", 0.0, 0.75, 0.1798], ["Si", 0.25, 0.5, 0.1798], ["Si", 0.5, 0.25, 0.1798], ["Si", 0.75, 0.0, 0.1798], ["Si", 0.5, 0.75, 0.1798], ["Si", 0.75, 0.5, 0.1798], ["Si", 0.125, 0.125, 0.1348], ["Si", 0.375, 0.375, 0.1348], ["Si", 0.125, 0.625, 0.1348], ["Si", 0.375, 0.875, 0.1348], ["Si", 0.625, 0.125, 0.1348], ["Si", 0.875, 0.375, 0.1348], ["Si", 0.625, 0.625, 0.1348], ["Si", 0.875, 0.875, 0.1348], ["Si", 0.002, 0.0012, 0.0893], ["Si", 0.2471, 0.2475, 0.0881], ["Si", 0.0019, 0.4985, 0.0883], ["Si", 0.2491, 0.7504, 0.0892], ["Si", 0.499, 0.0015, 0.0884], ["Si", 0.7495, 0.2471, 0.09], ["Si", 0.5043, 0.5016, 0.0902], ["Si", 0.7487, 0.7464, 0.0888], ["Si", 0.1219, 0.371, 0.0408], ["Si", 0.3707, 0.1226, 0.0416], ["Si", 0.1257, 0.8777, 0.043], ["Si", 0.382, 0.6296, 0.0454], ["Si", 0.6263, 0.3729, 0.0454], ["Si", 0.8751, 0.1238, 0.0439], ["Si", 0.6214, 0.8708, 0.0434], ["Si", 0.8725, 0.6191, 0.0428], ["Si", 0.9707, 0.2657, 0.9956], ["Si", 0.2645, 0.9797, 0.9942], ["Si", 0.984, 0.7641, 0.0011], ["Si", 0.2805, 0.4811, 0.0044], ["Si", 0.4802, 0.2718, 0.0013], ["Si", 0.7703, 0.9742, 0.0019], ["Si", 0.4756, 0.7738, 0.9957], ["Si", 0.7662, 0.4731, 0.9981], ["N", 0.0793, 0.6524, 0.4704], ["O", 0.0497, 0.4954, 0.8974], ["N", 0.3997, 0.4207, 0.475], ["Hf", 0.6165, 0.9087, 0.7239], ["O", 0.8303, 0.4644, 0.8659], ["O", 0.5838, 0.4522, 0.5493], ["O", 0.0671, 0.5144, 0.7279], ["O", 0.9645, 0.3777, 0.5761], ["Ta", 0.6309, 0.1319, 0.9143], ["O", 0.9723, 0.6141, 0.617], ["O", 0.3059, 0.0409, 0.7985], ["O", 0.448, 0.8049, 0.6168], ["Hf", 0.6935, 0.8059, 0.8217], ["O", 0.8751, 0.8641, 0.981], ["Ta", 0.1196, 0.5216, 0.6124], ["O", 0.6822, 0.0408, 0.6164], ["N", 0.7224, 0.2859, 0.6144], ["O", 0.368, 0.8738, 0.9817], ["N", 0.2154, 0.1204, 0.6249], ["O", 0.5801, 0.4728, 0.8647], ["O", 0.5217, 0.9357, 0.7915], ["N", 0.4277, 0.8887, 0.7067], ["O", 0.2762, 0.7782, 0.4926], ["O", 0.2241, 0.7338, 0.7158], ["O", 0.1843, 0.2583, 0.7981], ["Ta", 0.6079, 0.5952, 0.7286], ["N", 0.8688, 0.3738, 0.9734], ["Hf", 0.346, 0.1907, 0.5765], ["O", 0.5483, 0.6969, 0.8475], ["O", 0.8758, 0.1374, 0.6715], ["O", 0.9445, 0.711, 0.7055], ["Hf", 0.3663, 0.1878, 0.8341], ["O", 0.3665, 0.6696, 0.7885], ["O", 0.5304, 0.7259, 0.9484], ["O", 0.5756, 0.828, 0.5424], ["N", 0.8907, 0.7788, 0.81], ["N", 0.4579, 0.1203, 0.6422], ["Ta", 0.8649, 0.02, 0.6213], ["Hf", 0.3573, 0.4581, 0.5413], ["N", 0.9836, 0.9031, 0.6485], ["Hf", 0.7096, 0.3944, 0.8196], ["O", 0.428, 0.6464, 0.5429], ["O", 0.8181, 0.8639, 0.5905], ["Hf", 0.8521, 0.1185, 0.7392], ["O", 0.511, 0.2024, 0.7868], ["O", 0.0233, 0.2232, 0.7398], ["O", 0.2426, 0.6255, 0.6376], ["Ta", 0.6565, 0.2941, 0.5551], ["O", 0.697, 0.5318, 0.9557], ["Hf", 0.8204, 0.8945, 0.9093], ["O", 0.2466, 0.226, 0.8833], ["N", 0.2896, 0.2098, 0.7164], ["Ta", 0.4397, 0.5431, 0.83], ["O", 0.9789, 0.417, 0.4863], ["Hf", 0.2014, 0.6067, 0.7643], ["O", 0.0696, 0.8317, 0.5574], ["O", 0.2279, 0.886, 0.6513], ["Ta", 0.1375, 0.0998, 0.7695], ["Hf", 0.434, 0.3326, 0.7463], ["O", 0.9803, 0.9579, 0.8883], ["O", 0.0495, 0.7108, 0.9561], ["Ta", 0.8888, 0.3252, 0.9078], ["N", 0.6391, 0.7395, 0.7569], ["Hf", 0.9252, 0.2949, 0.6318], ["O", 0.5279, 0.1866, 0.5529], ["Hf", 0.6274, 0.8619, 0.6049], ["O", 0.0166, 0.2774, 0.8644], ["Hf", 0.9671, 0.7618, 0.5113], ["N", 0.7076, 0.9713, 0.8596], ["O", 0.0378, 0.1263, 0.4856], ["Ta", 0.0314, 0.8676, 0.8281], ["Hf", 0.6288, 0.6254, 0.9069], ["N", 0.7459, 0.2465, 0.8849], ["Hf", 0.1326, 0.9587, 0.5993], ["O", 0.3785, 0.3776, 0.9875], ["O", 0.0914, 0.5268, 0.8121], ["N", 0.7413, 0.9798, 0.7714], ["N", 0.104, 0.3757, 0.6483], ["O", 0.9324, 0.9066, 0.4784], ["Hf", 0.1489, 0.3438, 0.712], ["N", 0.0757, 0.7332, 0.8666], ["O", 0.7479, 0.592, 0.6874], ["Ta", 0.3935, 0.838, 0.531], ["O", 0.203, 0.0261, 0.9475], ["O", 0.4465, 0.9527, 0.4888], ["Hf", 0.0678, 0.8594, 0.7074], ["N", 0.2713, 0.2665, 0.5205], ["N", 0.9924, 0.991, 0.751], ["N", 0.5568, 0.4778, 0.7759], ["O", 0.622, 0.1138, 0.4646], ["O", 0.7558, 0.2206, 0.79], ["Ta", 0.3118, 0.0704, 0.6734], ["Hf", 0.9674, 0.2667, 0.5216], ["Ta", 0.6102, 0.1931, 0.6571], ["O", 0.2419, 0.5551, 0.9595], ["O", 0.5509, 0.3221, 0.6953], ["N", 0.964, 0.1186, 0.5858], ["O", 0.878, 0.3846, 0.6916], ["Hf", 0.1697, 0.3836, 0.8487], ["O", 0.4707, 0.6342, 0.6918], ["Hf", 0.3465, 0.8744, 0.7685], ["O", 0.7024, 0.8424, 0.6699], ["Ta", 0.3548, 0.7497, 0.6653], ["O", 0.6668, 0.0951, 0.7051], ["N", 0.5996, 0.6075, 0.4698], ["Ta", 0.1502, 0.6262, 0.9125], ["Ta", 0.6442, 0.0752, 0.811], ["N", 0.3637, 0.3824, 0.8217], ["O", 0.5091, 0.1107, 0.8655], ["O", 0.1865, 0.5139, 0.5561], ["N", 0.8194, 0.5138, 0.7799], ["Hf", 0.9305, 0.6126, 0.843], ["O", 0.7849, 0.7051, 0.5044], ["N", 0.7209, 0.0118, 0.9501], ["Ta", 0.8906, 0.5324, 0.7228], ["O", 0.1617, 0.8084, 0.7878], ["O", 0.3749, 0.3584, 0.5957], ["Hf", 0.101, 0.1111, 0.9016], ["O", 0.2902, 0.5656, 0.8715], ["O", 0.0937, 0.0471, 0.8288], ["Hf", 0.6168, 0.6352, 0.5386], ["O", 0.2152, 0.9803, 0.7272], ["N", 0.5445, 0.2167, 0.9549], ["O", 0.3024, 0.9541, 0.5635], ["N", 0.7769, 0.259, 0.5082], ["N", 0.9968, 0.2031, 0.9441], ["O", 0.2899, 0.4579, 0.7364], ["N", 0.7769, 0.7212, 0.8838], ["Hf", 0.8488, 0.732, 0.6424], ["O", 0.6935, 0.6804, 0.6007]]}, "definitions": "The barrier for holes is the channel's valence edge less the insulator's, and that for electrons is the insulator's conduction edge less the channel's. By our own rule, the glass's valence edge passes over one filled level for every 20 anions, which in oxides usually puts it 0.2 to 0.7 eV under the highest, and with nitrogen can put it further. Its conduction edge passes over up to as many empty levels that are spread over fewer than ten atoms.", "run_times": ["r²SCAN and HSE06 on the channel's crystal in our DFT code (8 atoms): 26 s on 16 vCPUs (Intel Xeon).", "melt, quench and vibrations of the glass with PET-MAD, 6 runs (102 atoms): 3,361 to 5,894 s each on 4 vCPUs (AMD EPYC).", "r²SCAN relaxation of the glass in our DFT code, 6 runs (102 atoms): 476 to 1,378 s each on 16 vCPUs (Intel Xeon).", "levels of the glass in our DFT code, once with HSE06 and twice with dielectric-dependent PBE0, 6 runs (102 atoms): 443 to 1,097 s each on 16 vCPUs (AMD EPYC, Intel Xeon).", "melt and quench of the insulator on the channel with PET-MAD, 10 runs (218 atoms): 842 to 1,650 s each on 16 vCPUs (AMD EPYC, Intel Xeon).", "r²SCAN relaxation of the stack in our DFT code, 10 runs (218 atoms): 162 to 438 s each on 16 vCPUs (AMD EPYC, Intel Xeon)."]}